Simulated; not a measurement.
{"series": "Rh(CH2CHCH)(CO)2* → Rh(CO)2* + CH2CHCH* on Rh(111)", "what_changes": "the layer that covers the face", "about": "These values are gathered from the members' own records, and the series may have further members that aren't given here. A pair of members is compared in the methods that have both. The methods disagree on it if two put it in opposite orders, each by more than any stated margin, and it's otherwise too close to tell if one is within that margin. Signs are counted likewise. A percentage is null where the mean size is within the margin. Agreement between methods doesn't show that they're right.", "quantities": [{"quantity": "the top above the reactants, in eV", "methods_and_checks": ["Plane-wave PAW DFT. rev-vdW-DF2 made the structures and vibrations, from starts that learned potentials proposed, and r²SCAN+rVV10, optB88-vdW and RPBE are single points on those structures. optB88-vdW is close kin to rev-vdW-DF2, so their agreement shows little. RPBE has no dispersion, so it binds large fragments too weakly, to the slab and to each other. A star marks what is adsorbed. Energies are electronic, with no zero-point energy unless they say so. PET-MAD ran with D3 dispersion. A covered cell keeps its whole layer, and no barrier to getting through that is counted. Against 15 barriers of small molecules on Ru, Rh, Ir and NiAl, derived from measurements (three are those of functionals that match molecular beams, one of them RPBE), the mean absolute error was 0.41 eV (46% of the mean size) in rev-vdW-DF2, 0.50 (55%) in r²SCAN+rVV10, 0.35 (39%) in optB88-vdW and 0.16 (18%) in RPBE. On average rev-vdW-DF2 put the 7 from the gas 0.56 eV (77%) too low, the 5 splittings on the surface 0.29 eV (31%) too low and the 3 recombinations 0.28 eV (22%) too high. In rev-vdW-DF2, 29 differences between them of over 0.2 eV (0.87 on average) were 58% off, and 86% had the right sign. So rev-vdW-DF2 missed our pass mark (0.2 eV and 25%, with differences under 50% off and 85% right in sign). RPBE met it. Trends between faces are barely tested. No measured case had a halogen, a precursor or a large ligand, or was on Mo or a silicide. That check is of clean faces. Among spectators only two values were checked, water's binding among O on Ru and CO's barrier to burning among O on Rh (with 0.44 of a layer, against the measured 0.5), and the mean absolute error was 0.18 eV (20% of the mean size) in rev-vdW-DF2, 0.33 (37%) in r²SCAN+rVV10, 0.18 (21%) in optB88-vdW and 0.27 (30%) in RPBE. These are too few for a pass."], "members": [{"member": "none", "note": "The Rh–C distance is already 2.82 Å in the minimum before this saddle, which is past what counts as a bond.", "r²SCAN+rVV10": 0.66, "optB88-vdW": 0.65, "RPBE": 0.61}, {"member": "O*, 10 in the cell, or 9.9 a nm²", "note": "Its own record lists doubts. ", "rev-vdW-DF2": 1.48, "r²SCAN+rVV10": 1.6, "optB88-vdW": 1.43, "RPBE": 1.34}]}]}